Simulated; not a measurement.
{"formula": "TbAuIn", "space_group": "P-62m", "property": "surface energy and work function", "of": {"face": "(1 0 -1 0)", "terminations": ["TbAuIn, with In at 1.76 Å beneath it as cut", "In, with Au at 0.48 Å beneath it as cut"]}, "method": {"name": "r²SCAN on a slab", "program": "our DFT code", "known_error": "In our r²SCAN tests, work functions were 0.2 eV too low on average and up to 0.7 (37 faces of 16 crystals), and five elements' mean surface energies within 21% of measurement; compounds' are untested."}, "notes": ["The surface stress is rough: in our test on one face of a metal, it went from 0.8 to 1.9 N/m with the mesh and the thickness.", "The slab's two sides differ, so its energy and stress are their means, and any pair of numbers is in the order of the terminations.", "The slab is bare and stoichiometric. A learned potential (PET-OMat) chose its cut and starting positions, from which r²SCAN relaxed it, with its middle held. A reconstruction may have been missed, and no other thickness was tried.", "The values leave out spin–orbit coupling.", "The remaining notes are on the crystal's structure and ground state.", "Tb is calculated as trivalent, with its 4f electrons held in the core, so their moment and levels are left out. Its PAW file is pslibrary's, regenerated with an added f projector that was set by agreement with VASP.", "The ground state's values with spin–orbit coupling are our DFT code's without it, plus the changes that VASP finds in r²SCAN, since our DFT code can't add it with our PAW files that hold 4f electrons in the core."], "caution": "The crystal's structure or ground state is in some doubt; see the notes after the results.", "values": {"mean_surface_energy_J_per_m2": 1.31, "work_function_eV": [3.97, 4.41], "mean_tensile_surface_stress_averaged_over_directions_N_per_m": 1.2, "outer_atoms_move_out_from_slab_middle_A": [{"Tb": -0.18, "Au": -0.19, "In": 0.38}, {"In": 0.19}]}, "structure": {"cell": {"a": 7.758, "c": 3.938}, "sites": [["Tb", "3f", 0.4038, 0, 0], ["Au", "1a", 0, 0, 0], ["Au", "2d", "1/3", "2/3", 0.5], ["In", "3g", 0.7386, 0, 0.5]], "relaxed_in": "r²SCAN", "starting_structure": "a measured one from the Crystallography Open Database", "slab": {"atoms": 18, "thickness_A": 13.4, "surface_cell": {"a": 3.94, "b": 7.76, "gamma": 90.0}}}, "ground_state": {"method": "r²SCAN", "program": "our DFT code", "energy_above_hull_meV_per_atom": 0, "magnetic_order_without_4f_moments": "none"}, "notes_on_the_results": {"notes": ["The cut breaks 13.1 Tb–In (3.38 Å), 9.8 Au–In (2.83 to 2.91 Å) and 9.8 Tb–Au (3.07 to 3.13 Å) bonds per nm², for the two new faces together.", "Another cut of this face gives 1.32 J/m².", "The remaining notes are on the crystal's structure and ground state.", "Learned potentials relaxed some other structures of this formula and put them higher, and DFT didn't calculate them, so one may still be lower."]}, "run_times": {"this_property": ["The learned potential PET-OMat, first guess at the structure, which DFT may not use (9 atoms): 9 s on 4 vCPUs (AMD EPYC).", "The learned potential PET-OMat, screening and relaxations of candidate slabs, 3 runs (at most 112 atoms): from 26 s (1 face) to 3.8 min (11 faces) on 16 vCPUs, summing to 4.8 min.", "Our DFT code, r²SCAN relaxation in a fixed cell, 4 runs (cell with vacuum): from 29 s (27 atoms, 25 k-points, 5 steps) to 87 s (36 atoms, 30 k-points, 6 steps) on 16 vCPUs (AMD EPYC), summing to 4.0 min.", "Our DFT code, r²SCAN single point, 5 runs: from 33 s (27 atoms, 49 k-points, cell with vacuum) to 88 s (36 atoms, 49 k-points, cell with vacuum) on 16 vCPUs (AMD EPYC), summing to 5.0 min.", "Our DFT code, r²SCAN single point, 3 runs (9 atoms): from 37 s (833 k-points) to 2.6 min (1,176 k-points) on 4 vCPUs (AMD EPYC), summing to 5.4 min.", "Together these used 4.0 vCPU-hours.", "These runs were for 4 cuts of its faces together."]}}